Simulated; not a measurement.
{"formula": "Mg2IrGe2", "space_group": "C2/m", "property": "relaxed structure and formation energy", "method": {"name": "r²SCAN", "program": "dft", "known_error": "On alloys and other crystals with few anions or none in our tests, it missed measured formation enthalpies by 0.05 eV per atom and volumes by 1.5% on average. Its competing phases and elements may have used any of our builds. Put on one zero, their energies agreed within 0.13 meV per atom in nine of ten, but about one magnetic run in fifty ended in another state."}, "notes": ["A learned potential took the relaxation's first steps, and DFT finished it. No distortion of lower symmetry was looked for, except any that an order of spins or orbitals brings, so the crystal may be unstable against one.", "The values with spin–orbit coupling rest on a further run, with no atom moved. All the others leave it out.", "The hull is built from a list of measured and predicted phases of these elements, in the same method. Most of those were relaxed by a learned potential and then loosely by DFT, which in a few left the potential's cell as it was.", "In our tests the cohesive energies of 22 transition metals missed by 0.4 eV per atom on average, and a compound carries its elements' errors in proportion.", "The states at the Fermi level are averaged over about 0.1 eV.", "A label such as Mg1 counts that element's sites, in the structure's order.", "The formation energy is relative to hcp Mg, fcc Ir and diamond Ge.", "Our list of phases has no other structure of this formula, so none was compared."], "values": {"formation_energy_eV_per_atom": -0.397, "energy_above_hull_meV_per_atom": 27, "cohesive_energy_eV_per_atom": 4.06, "band_gap_eV": 0.0, "states_at_fermi_level_per_eV_per_atom": 0.28, "unenhanced_sommerfeld_coefficient_mJ_per_K2_per_mol_of_atoms": 0.67, "density_g_per_cm3": 7.16, "volume_Å3_per_atom": 17.92, "magnetic_order": "none", "formation_energy_with_spin_orbit_eV_per_atom": -0.388, "band_gap_with_spin_orbit_eV": 0.0, "states_at_fermi_level_with_spin_orbit_per_eV_per_atom": 0.29, "dimensions_of_bonding": 3, "is_polar": false, "nearest_neighbours_Å": {"Ir–Ge": 2.44, "Mg–Ge": 2.75, "Mg–Ir": 2.76}, "neighbours": {"Mg1": "3 Ir (1 at 2.76 and 2 at 2.90 Å), 7 Ge at 2.87 to 3.11 Å and 3 Mg (1 at 3.29 and 2 at 3.46 Å) [1 more Ir at 3.41 Å]", "Mg2": "6 Ge at 2.75 to 3.01 Å, 2 Ir at 2.88 Å and 4 Mg (1 at 3.29, 2 at 3.46 and 1 at 3.48 Å)", "Ir": "4 Ge (2 at 2.44, 1 at 2.46 and 1 at 2.55 Å) and 5 Mg (1 at 2.76, 2 at 2.88 and 2 at 2.90 Å)", "Ge1": "3 Ir (2 at 2.44 and 1 at 2.55 Å), 1 Ge at 2.59 Å and 6 Mg at 2.95 to 3.11 Å", "Ge2": "1 Ir at 2.46 Å, 1 Ge at 2.50 Å and 7 Mg at 2.75 to 3.00 Å"}, "shortest_distances_of_other_pairs_Å": {"Ir–Ir": 3.76}, "lowest_mixture_of_other_formulas": [{"formula": "MgIrGe", "space_group": "Pnma", "share_of_atoms": 0.6, "formation_energy_eV_per_atom": -0.531, "structure_is_from": "OQMD"}, {"formula": "Mg2Ge", "space_group": "Fm-3m", "share_of_atoms": 0.3, "formation_energy_eV_per_atom": -0.351, "structure_is_from": "the Materials Project"}, {"formula": "Ge", "share_of_atoms": 0.1}], "energy_above_that_mixture_meV_per_atom": 27}, "structure": {"cell": {"a": 9.658, "b": 4.069, "c": 10.046, "beta": 114.8}, "sites": [["Mg", "4i", 0.0014, 0, 0.1782], ["Mg", "4i", 0.1925, 0, 0.6203], ["Ir", "4i", 0.2831, 0, 0.1681], ["Ge", "4i", 0.3524, 0, 0.9496], ["Ge", "4i", 0.4733, 0, 0.6115]], "relaxed_in": "r²SCAN", "before_relaxation": {"source": "a calculated one from the Alexandria database", "space_group": "C2/m", "cell": {"a": 9.722, "b": 4.1, "c": 10.153, "beta": 114.71}, "sites": [["Mg", "4i", 0.0034, 0, 0.1795], ["Mg", "4i", 0.1906, 0, 0.6201], ["Ir", "4i", 0.285, 0, 0.1697], ["Ge", "4i", 0.3516, 0, 0.9501], ["Ge", "4i", 0.4702, 0, 0.6104]]}}, "notes_on_the_results": {"notes": ["The relaxed crystal is itself among the listed phases, one from Alexandria.", "No moments survive from a start with parallel spins.", "Its electrons could fill whole bands, but these overlap the next by at least 1.95 eV."]}, "run_times": {"relaxation_and_ground_state": ["The learned potential PET-MAD, first guess at the structure, which DFT may not use (10 atoms): 13 s on 4 vCPUs (AMD EPYC).", "r²SCAN single point, 2 runs (10 atoms): 11 s (64 k-points, spin-polarised) and 12 s (200 k-points, light settings) on 4 vCPUs (AMD EPYC).", "r²SCAN single point, 2 runs (10 atoms): 8 s (540 k-points) and 8 s (200 k-points, spin-polarised, light settings) on 16 vCPUs (AMD EPYC).", "r²SCAN relaxation (10 atoms, 240 k-points, 8 steps): 15 s on 16 vCPUs (AMD EPYC).", "r²SCAN single point with band energies (10 atoms, 288 k-points, bands at 346 k-points): 13 s on 16 vCPUs (AMD EPYC).", "r²SCAN single point with density of states (10 atoms, 135 k-points, 1,080-point k-mesh for the density of states): 10 s on 16 vCPUs (AMD EPYC).", "r²SCAN+SOC single point with density of states (10 atoms, 135 k-points, 1,080-point k-mesh for the density of states): 45 s on 16 vCPUs (AMD EPYC).", "Together these used 29 vCPU-minutes."]}}